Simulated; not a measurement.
{"formula": "Ag3(AsF6)F6", "space_group": "P-1", "property": "phonon spectrum", "method": {"name": "harmonic phonons by finite displacements in r²SCAN", "program": "The DFT code for the forces and phonopy 4.13 for the interpolation, with our own scripts for the force constants and sums", "known_error": "In our tests of r²SCAN on magnetic insulators, mostly with a U, the highest optical frequency at Γ, without any longitudinal shift, was typically 1% from the measured one and at worst 35% (17 crystals), and the entropy, which lacks the spins' part, up to 22% too low (4)."}, "notes": ["The force constants are from frozen waves at 8 distinct wavevectors, on a superlattice that is at least 10 Å across. The softest waves were calculated again with more k-points. One further wave was calculated apart, and the interpolation doesn't use it.", "The sums over the modes are given whether or not the crystal survives to each temperature, and leave out anharmonicity, thermal expansion and the spins' part.", "The forces are those of its calculated ferrimagnetic order at 0 K.", "An instability between the calculated wavevectors could be missed, as could a weak one to a uniform strain.", "The Debye temperature is that of a Debye spectrum with the same mean frequency, and can lie far from the usual one, which rests on the sound waves.", "Wavevectors q are in the reciprocal axes of the conventional cell.", "The remaining notes are on the crystal's structure and ground state.", "r²SCAN can choose the wrong magnetic order, or give one to a crystal that really has none."], "caution": "Some of these results are doubtful; see the notes after them.", "values": {"has_imaginary_modes": false, "highest_frequency_cm-1": 722, "optical_frequencies_at_gamma_cm-1": [47, 50, 55, 61, 78, 90, 94, 95, 97, 117, 121, 131, 133, 142, 155, 166, 179, 192, 194, 212, 235, 235, 246, 257, 267, 288, 338, 344, 362, 366, 368, 371, 376, 398, 408, 468, 513, 523, 538, 571, 583, 627, 659, 666, 716], "frequencies_at_zone_boundary_cm-1": {"q = (0, 0, 1/2)": [22, 26, 27, 28, 52, 68, 75, 80, 87, 94, 97, 111, 114, 120, 133, 134, 146, 148, 173, 177, 190, 217, 229, 235, 238, 240, 255, 261, 268, 338, 346, 363, 368, 371, 375, 395, 408, 467, 478, 480, 513, 538, 569, 583, 627, 659, 666, 722], "q = (1/2, 1/2, 0)": [31, 36, 41, 50, 52, 64, 64, 66, 91, 93, 94, 100, 107, 124, 128, 135, 137, 146, 152, 192, 194, 197, 213, 233, 236, 252, 254, 265, 288, 341, 347, 363, 366, 367, 376, 390, 397, 434, 471, 523, 540, 540, 569, 591, 631, 664, 666, 716], "q = (1/2, 0, 0)": [32, 39, 47, 52, 59, 68, 70, 76, 80, 83, 85, 107, 107, 112, 124, 135, 148, 174, 174, 186, 190, 208, 212, 231, 233, 234, 251, 285, 292, 308, 344, 361, 366, 368, 371, 389, 393, 465, 493, 501, 523, 534, 575, 576, 614, 666, 668, 718], "q = (0, 1/2, 0)": [33, 33, 46, 52, 55, 58, 63, 75, 79, 90, 91, 102, 112, 115, 127, 134, 158, 169, 169, 187, 188, 204, 209, 232, 235, 244, 260, 275, 285, 313, 344, 361, 366, 372, 372, 380, 394, 462, 489, 504, 523, 540, 569, 577, 618, 665, 666, 715], "q = (1/2, 1/2, 1/2)": [33, 42, 47, 55, 58, 60, 72, 76, 86, 91, 99, 101, 108, 117, 132, 136, 136, 143, 170, 184, 197, 216, 230, 235, 236, 242, 254, 258, 267, 340, 348, 366, 366, 375, 389, 396, 429, 468, 477, 481, 535, 540, 569, 592, 631, 664, 667, 717], "q = (0, 1/2, 1/2)": [43, 47, 52, 54, 60, 66, 68, 74, 77, 86, 96, 99, 105, 113, 123, 153, 163, 164, 171, 187, 197, 212, 226, 232, 235, 248, 248, 261, 275, 310, 344, 366, 371, 372, 378, 394, 462, 472, 477, 489, 502, 539, 567, 578, 615, 662, 666, 719], "q = (1/2, 0, 1/2)": [46, 48, 58, 60, 65, 68, 70, 72, 77, 84, 92, 97, 103, 112, 129, 143, 152, 164, 179, 184, 198, 210, 231, 233, 234, 243, 249, 252, 291, 306, 344, 365, 367, 371, 389, 392, 465, 470, 478, 493, 500, 534, 572, 578, 613, 666, 666, 718]}, "dispersion_cm-1": {"(ζ, 0, 0)": {"ζ = 0": [0, 0, 0, 47, 50, 55, 61, 78, 90, 94, 95, 97, 117, 121, 131, 133, 142, 155, 166, 179, 192, 194, 212, 235, 235, 246, 257, 267, 288, 338, 344, 362, 366, 368, 371, 376, 398, 408, 468, 513, 523, 538, 571, 583, 627, 659, 666, 716], "ζ = 1/4*": [17, 31, 43, 51, 52, 58, 59, 74, 83, 90, 97, 102, 109, 115, 128, 136, 146, 164, 171, 184, 188, 202, 212, 234, 235, 236, 259, 273, 287, 325, 344, 362, 366, 368, 370, 384, 395, 432, 479, 522, 523, 527, 573, 579, 622, 661, 669, 716], "ζ = 1/2": [32, 39, 47, 52, 59, 68, 70, 76, 80, 83, 85, 107, 107, 112, 124, 135, 148, 174, 174, 186, 190, 208, 212, 231, 233, 234, 251, 285, 292, 308, 344, 361, 366, 368, 371, 389, 393, 465, 493, 501, 523, 534, 575, 576, 614, 666, 668, 718]}, "(0, ζ, 0)": {"ζ = 0": [0, 0, 0, 47, 50, 55, 61, 78, 90, 94, 95, 97, 117, 121, 131, 133, 142, 155, 166, 179, 192, 194, 212, 235, 235, 246, 257, 267, 288, 338, 344, 362, 366, 368, 371, 376, 398, 408, 468, 513, 523, 538, 571, 583, 627, 659, 666, 716], "ζ = 1/4*": [15, 29, 43, 45, 53, 56, 61, 74, 86, 90, 96, 100, 109, 122, 126, 135, 150, 160, 171, 181, 190, 199, 213, 234, 235, 244, 262, 266, 286, 324, 343, 364, 365, 368, 374, 377, 396, 432, 477, 522, 525, 528, 570, 580, 624, 660, 667, 715], "ζ = 1/2": [33, 33, 46, 52, 55, 58, 63, 75, 79, 90, 91, 102, 112, 115, 127, 134, 158, 169, 169, 187, 188, 204, 209, 232, 235, 244, 260, 275, 285, 313, 344, 361, 366, 372, 372, 380, 394, 462, 489, 504, 523, 540, 569, 577, 618, 665, 666, 715]}, "(0, 0, ζ)": {"ζ = 0": [0, 0, 0, 47, 50, 55, 61, 78, 90, 94, 95, 97, 117, 121, 131, 133, 142, 155, 166, 179, 192, 194, 212, 235, 235, 246, 257, 267, 288, 338, 344, 362, 366, 368, 371, 376, 398, 408, 468, 513, 523, 538, 571, 583, 627, 659, 666, 716], "ζ = 1/4*": [12, 14, 33, 40, 42, 59, 72, 80, 89, 94, 97, 98, 118, 121, 131, 134, 144, 153, 168, 179, 192, 210, 215, 235, 235, 245, 256, 267, 273, 338, 345, 363, 367, 371, 376, 394, 405, 419, 467, 512, 514, 538, 570, 583, 627, 659, 666, 719], "ζ = 1/2": [22, 26, 27, 28, 52, 68, 75, 80, 87, 94, 97, 111, 114, 120, 133, 134, 146, 148, 173, 177, 190, 217, 229, 235, 238, 240, 255, 261, 268, 338, 346, 363, 368, 371, 375, 395, 408, 467, 478, 480, 513, 538, 569, 583, 627, 659, 666, 722]}}, "density_of_states": {"bin_width_cm-1": 40, "percent_of_modes": [4, 13, 11, 8, 7, 9, 7, 2, 3, 11, 2, 3, 3, 4, 4, 2, 4, 2, 0]}, "mean_frequency_cm-1": 278, "mean_frequency_by_element_cm-1": {"Ag": 160, "As": 341, "F": 302}, "debye_temperature_of_the_mean_frequency_K": 533, "widest_gap_cm-1": 44, "branch_groups": [{"branches": 29, "range_cm-1": [0, 292], "kinetic_energy_percent": {"F": 69, "Ag": 27}}, {"branches": 2, "range_cm-1": [306, 348], "kinetic_energy_percent": {"F": 87, "Ag": 13}}, {"branches": 11, "range_cm-1": [361, 542], "kinetic_energy_percent": {"F": 87}}, {"branches": 2, "range_cm-1": [566, 592], "kinetic_energy_percent": {"F": 87, "Ag": 13}}, {"branches": 1, "range_cm-1": [613, 631], "kinetic_energy_percent": {"F": 73, "As": 27}}, {"branches": 2, "range_cm-1": [656, 671], "kinetic_energy_percent": {"F": 85, "As": 15}}, {"branches": 1, "range_cm-1": [715, 722], "kinetic_energy_percent": {"F": 69, "As": 31}}], "zero_point_energy_meV_per_atom": 51.7, "vibrational_free_energy_meV_per_atom": {"50 K": 51, "100 K": 47, "200 K": 31, "298 K": 7, "600 K": -108, "1000 K": -316}, "vibrational_entropy_J_per_K_mol_atoms": {"50 K": 4.2, "100 K": 10.1, "200 K": 20.2, "298 K": 27.9, "600 K": 43.6, "1000 K": 55.9}, "isochoric_heat_capacity_J_per_K_mol_atoms": {"50 K": 6.1, "100 K": 11.4, "200 K": 17.7, "298 K": 20.7, "600 K": 23.7, "1000 K": 24.5}, "isochoric_specific_heat_at_298_K_J_per_g_K": 0.529, "mean_on_site_force_constant_N_per_m": {"Ag": 283, "As": 789, "F": 143}, "rms_displacement_along_one_axis_at_298_K_Å": null, "rms_displacement_along_one_axis_at_0_K_Å": null, "rms_displacement_by_axis_at_298_K_Å": null}, "structure": {"cell": {"a": 5.146, "b": 5.739, "c": 7.791, "alpha": 80.22, "beta": 84.95, "gamma": 86.46}, "sites": [["Ag", "1a", 0, 0, 0], ["Ag", "1b", 0, 0, 0.5], ["Ag", "1e", 0.5, 0.5, 0], ["As", "1h", 0.5, 0.5, 0.5], ["F", "2i", 0.1131, 0.9951, 0.7447], ["F", "2i", 0.169, 0.6541, 0.0746], ["F", "2i", 0.2568, 0.3619, 0.4177], ["F", "2i", 0.3044, 0.5094, 0.6903], ["F", "2i", 0.3517, 0.1951, 0.0625], ["F", "2i", 0.3663, 0.7788, 0.4095]], "relaxed_in": "r²SCAN", "starting_structure": "a calculated one from the Alexandria database"}, "ground_state": {"method": "r²SCAN", "program": "dft", "energy_above_hull_meV_per_atom": 0, "magnetic_order": "ferrimagnetic"}, "notes_on_the_results": {"notes": ["With so small a gap the electrons are smeared by 0.15 eV, as a metal's are, which can put some of them across it.", "The band gap in r²SCAN is too small for Born charges, so the LO–TO splitting is left out near Γ, and the top of each band of modes may be too low. So may the highest frequency, and any gap between the bands may be too wide or not be real.", "No mode is imaginary at the wavevectors that were calculated. Between them the interpolation dips to 21i cm⁻¹ in a few modes, which is probably its own error. Calculated directly at q = (1/4, 1/4, 1/4), where it gave 19i, the lowest mode is 27 cm⁻¹. At its other dips, calculated directly, the lowest mode is 13 cm⁻¹ at q = (1/8, 1/8, −1/8).", "The zone's boundary is listed only where a wave doubles the cell. The softest mode there has 67% of its kinetic energy on Ag and 33% on F.", "The displacements are unsettled and may be far off, and the sums at 50 to 200 K are less sure than the rest, since they rest on the longest waves, which the interpolation makes too soft.", "The dispersion's lines are in the reciprocal axes of the conventional cell, and run from Γ up to the wave that doubles the primitive cell. A point with * is interpolated, which is least sure for the lowest branches, and can make a real mode imaginary. Here the interpolation may well make the lowest modes too soft. Without the LO–TO splitting, its longitudinal modes may be too low at ζ = 0, and any interpolated point is less sure.", "The remaining notes are on the crystal's structure and ground state.", "Its opposed Ag moments are equal, as in an antiferromagnet, and it counts as ferrimagnetic only because no symmetry relates their sites.", "Without a U, the gap in r²SCAN of a compound with moments on an open d shell can be several times too narrow."]}, "run_times": {"this_property": ["r²SCAN single point, 436 runs (spin-polarised): from 23 s (16 atoms, 192 k-points) to 6.5 min (32 atoms, 240 k-points) on 16 vCPUs, summing to 17 h.", "r²SCAN single point, 24 runs (128 atoms, 30 k-points, spin-polarised): 3.3 to 8.4 min each on 32 vCPUs (AMD EPYC), summing to 1.7 h.", "phonopy, phonon spectrum and thermal properties from given force constants (16 atoms): 2 s on 4 vCPUs (AMD EPYC).", "phonopy, phonon density of states from given force constants (16 atoms): 1 s on 4 vCPUs (AMD EPYC).", "phonopy, phonon dispersion from given force constants (16 atoms): 2 s on 4 vCPUs (AMD EPYC).", "Together these used 329 vCPU-hours."]}}